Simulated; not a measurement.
{"formula": "MgInF6", "space_group": "Fm-3m", "property": "Bader charges", "method": {"name": "r²SCAN, with Bader's analysis of the density", "program": "our DFT code", "known_error": "In our tests on over 100 crystals, our DFT code's and VASP's mean charges of an element differed by 0.01 e in the median, and by about 0.3 e at most, in perchlorates, where our DFT code's match a calculation with all the electrons."}, "notes": ["A Bader charge is not an oxidation state: in a salt it's usually smaller, and in an alloy it also counts how the atoms share the space.", "Our own script averages the atoms' charges, and gives any maximum of the density on a bond between two like atoms of a non-metal or metalloid to those atoms.", "Electrons between the atoms, as in an electride, count as an atom's unless the density has a maximum there.", "The remaining notes are on the crystal's structure and ground state.", "r²SCAN can give a metal moments that are too large, or that the real one lacks, and can choose the wrong order."], "caution": "The crystal's structure or ground state is in some doubt; see the notes after the results.", "structure": {"cell": {"a": 8.061}, "sites": [["Mg", "4a", 0, 0, 0], ["In", "4b", 0.5, 0.5, 0.5], ["F", "24e", 0.2433, 0, 0]], "relaxed_in": "r²SCAN", "starting_structure": "a calculated one from the Alexandria database"}, "values": {"mean_charges_e": {"Mg": 1.8, "In": 2.26, "F": -0.68}, "mean_basin_volumes_Å3": {"Mg": 4.4, "In": 11.1, "F": 16.8}}, "ground_state": {"method": "r²SCAN", "program": "our DFT code", "energy_above_hull_meV_per_atom": 167, "magnetic_order": "ferromagnetic"}, "notes_on_the_results": {"notes": ["The basins leave out 11% of the cell, where the density is under 0.001 electrons per bohr³.", "The remaining notes are on the crystal's structure and ground state.", "The crystal's carriers and moments are those of holes in its anions' p bands. A functional without exact exchange spreads such holes too far, and so can a hybrid on the same symmetric structure. A real crystal would probably trap them, on single anions or in bonds between two, and not be a magnetic metal."]}, "run_times": {"this_property": ["Our DFT code, r²SCAN single point with Bader charges (8 atoms, 9×9×9 k-mesh, spin-polarised): 21 s on 4 vCPUs (AMD EPYC)."]}}